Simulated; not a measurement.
{"formula": "FeIn(BO3)2", "space_group": "R-3", "property": "electronic permittivity and Born charges", "method": {"name": "HSE06 perturbation theory, with the ions held, on the structure from r²SCAN+U (U = 2.5 eV on Fe), in its magnetic order and averaged over that order's domains", "program": "dft", "known_error": "In our tests of HSE06 on 15 magnetic insulators, beside four in which it gave no value or didn't finish, the electronic permittivity was typically 6% from the measured one, and no crystal's mean error was much over 10%, except in two compounds of Eu, whose values were 20 and 51% too high."}, "notes": ["The indices and the reflectance, at normal incidence, hold well below the gap and above the vibrations, and the polarisability is by Clausius and Mossotti's relation. A single permittivity is a mean over directions, and the single index and the reflectance follow from the mean electronic permittivity. The principal indices are listed lowest first, and the birefringence is their spread.", "Tensors have x along a and y in the plane of a and b, and a Born tensor is that of the atom at its site's listed position, with a row for each direction of the field.", "The structure's stability wasn't tested in HSE06.", "The remaining notes are on the crystal's structure and ground state.", "In our tests on oxides, the gap in r²SCAN with a U missed measured ones by 0.5 eV on average, and was about as often too wide as too narrow.", "r²SCAN+U can choose the wrong magnetic order, or give one to a crystal that really has none."], "values": {"electronic_permittivity": 3.78, "refractive_index": 1.94, "principal_refractive_indices": [1.87, 1.979, 1.979], "birefringence": 0.109, "reflectance_below_the_gap": 0.103, "electronic_polarisability_Å3_per_formula_unit": 11.2, "electronic_permittivity_tensor": [[3.92, 0, 0], [0, 3.92, 0], [0, 0, 3.5]], "born_charges_e": [{"site": "Fe", "mean": 3.83, "tensor": [[3.89, -0.13, 0], [0.13, 3.89, 0], [0, 0, 3.7]]}, {"site": "In", "mean": 3.66, "tensor": [[3.54, -0.08, 0], [0.08, 3.54, 0], [0, 0, 3.89]]}, {"site": "B", "mean": 2.33, "tensor": [[3.09, 0.16, 0], [-0.16, 3.09, 0], [0, 0, 0.82]]}, {"site": "O", "mean": -2.03, "tensor": [[-1.86, 0.29, 0.42], [0.32, -2.68, 0.39], [0.38, 0.28, -1.54]]}]}, "structure": {"cell": {"a": 4.74, "c": 15.019}, "sites": [["Fe", "3a", 0, 0, 0], ["In", "3b", 0, 0, 0.5], ["B", "6c", 0, 0, 0.2541], ["O", "18f", 0.0162, 0.2981, 0.7468]], "relaxed_in": "r²SCAN+U (U = 2.5 eV on Fe)", "starting_structure": "a calculated one, made by putting other elements into a structure from the Materials Project or the Crystallography Open Database and relaxing it with the learned potential PET-OMat"}, "ground_state": {"method": "r²SCAN+U", "program": "dft", "energy_above_hull_meV_per_atom": 3, "magnetic_order": "antiferromagnetic"}, "run_times": {"this_property": ["HSE06 single point (20 atoms, 24 k-points, spin-polarised): 15 s on 16 vCPUs (AMD EPYC).", "HSE06 DFPT permittivity and Born charges with their ground state (20 atoms, 24 k-points, further k-points of its own for the field's response, spin-polarised): 4.1 min on 16 vCPUs (AMD EPYC).", "Together these used 69 vCPU-minutes."]}}